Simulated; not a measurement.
{"formula": "K4IrO4", "space_group": "C2/m", "property": "a calculation that gave no result", "of": {"calculation": "magnetocrystalline anisotropy", "settings": {"functional": "r2SCAN", "self-consistent": false}}, "method": {"name": "magnetocrystalline anisotropy, for the crystal as relaxed in r²SCAN", "program": "dft"}, "notes": ["The remaining notes are on the crystal's structure and ground state.", "With spin–orbit coupling a gap in r²SCAN is usually too narrow, so it needn't be nearer the real one than the gap without.", "The magnetic orders were compared without spin–orbit coupling, which is strong on Ir, and can change which is lowest.", "r²SCAN can choose the wrong magnetic order, or give one to a crystal that really has none."], "caution": "The crystal's structure or ground state is in some doubt; see the notes after the results.", "structure": {"cell": {"a": 9.13, "b": 6.313, "c": 6.134, "beta": 105.58}, "sites": [["K", "4i", 0.192, 0, 0.586], ["K", "4i", 0.3783, 0, 0.1382], ["Ir", "2a", 0, 0, 0], ["O", "8j", 0.1102, 0.2137, 0.1993]], "relaxed_in": "r²SCAN", "starting_structure": "a calculated one from the Materials Project"}, "ground_state": {"method": "r²SCAN", "program": "dft", "energy_above_hull_meV_per_atom": 0, "magnetic_order": "antiferromagnetic"}, "notes_on_the_results": {"notes": ["The anisotropy is not settled, since second variation couldn't be solved, and self-consistent runs alone aren't made for an order of so low a symmetry. The finest k-mesh has 32 points, with a smearing of 0.05 eV.", "The remaining notes are on the crystal's structure and ground state.", "Without a U, the gap in r²SCAN of a compound with moments on an open d shell can be several times too narrow."]}, "run_times": {"this_calculation": ["r²SCAN single point with force-theorem magnetic anisotropy, stopped by an error (18 atoms, 32 k-points, spin-polarised): 48 s on 16 vCPUs (AMD EPYC).", "r²SCAN single point (18 atoms, 32 k-points, spin-polarised): 16 s on 16 vCPUs (AMD EPYC).", "pymatgen, Ewald sums of magnetic dipoles: 1 s on 4 vCPUs (Intel Xeon).", "Together these used 17 vCPU-minutes."]}}